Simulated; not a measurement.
{"formula": "Ba2Pd6AuBi", "space_group": "R-3", "property": "relaxed structure and formation energy", "method": {"name": "r²SCAN", "program": "our DFT code", "known_error": "On alloys and other crystals with few anions or none in our tests, it missed measured formation enthalpies by 0.05 eV per atom and volumes by 1.5% on average. Its competing phases and elements may have used any of our builds. Put on one zero, their energies agreed within 0.13 meV per atom in nine of ten, but about one magnetic run in fifty ended in another state."}, "notes": ["A learned potential took the relaxation's first steps, and DFT finished it. No distortion of lower symmetry was looked for, except any that an order of spins or orbitals brings, so the crystal may be unstable against one.", "The values with spin–orbit coupling rest on a further run, with no atom moved. All the others leave it out. In our tests on six compounds, our DFT code and VASP differed by 0.01 eV per atom on average in the coupling's effect on the formation energy.", "The hull is built from a list of measured and predicted phases of these elements, in the same method. Most of those were relaxed by a learned potential and then loosely by DFT, which in a few left the potential's cell as it was.", "In our tests the cohesive energies of 22 transition metals missed by 0.4 eV per atom on average, and a compound carries its elements' errors in proportion.", "Without spin–orbit coupling, which lowers free atoms of Tl, Pb, Bi and Po, the cohesive energy is too high.", "The states at the Fermi level are averaged over about 0.1 eV.", "The formation energy is relative to bcc Ba, fcc Pd (ferromagnetic in r²SCAN, unlike the real metal; the moments lower that metal by about 10 meV per Pd atom), fcc Au and rhombohedral Bi.", "Our list of phases has no other structure of this formula, so none was compared."], "structure": {"cell": {"a": 7.08, "c": 16.123}, "sites": [["Ba", "6c", 0, 0, 0.1972], ["Pd", "18f", 0.0414, 0.2504, 0.6334], ["Au", "3a", 0, 0, 0], ["Bi", "3b", 0, 0, 0.5]], "relaxed_in": "r²SCAN", "before_relaxation": {"source": "a calculated one from the Alexandria database", "space_group": "R-3", "cell": {"a": 7.154, "c": 16.315}, "sites": [["Ba", "6c", 0, 0, 0.1968], ["Pd", "18f", 0.0411, 0.2503, 0.6331], ["Au", "3a", 0, 0, 0], ["Bi", "3b", 0, 0, 0.5]]}}, "values": {"formation_energy_eV_per_atom": -0.473, "energy_above_hull_meV_per_atom": 78, "cohesive_energy_eV_per_atom": 3.91, "band_gap_eV": 0.0, "states_at_fermi_level_per_eV_per_atom": 0.26, "unenhanced_sommerfeld_coefficient_mJ_per_K2_per_mol_of_atoms": 0.6, "density_g_per_cm3": 9.39, "volume_Å3_per_atom": 23.33, "magnetic_order": "none", "formation_energy_with_spin_orbit_eV_per_atom": -0.462, "band_gap_with_spin_orbit_eV": 0.0, "states_at_fermi_level_with_spin_orbit_per_eV_per_atom": 0.27, "dimensions_of_bonding": 3, "is_polar": false, "nearest_neighbours_Å": {"Pd–Au": 2.67, "Pd–Bi": 2.71, "Ba–Au": 3.18}, "neighbours": {"Ba": "1 Au at 3.18 Å and 9 Pd (3 at 3.19, 3 at 3.42 and 3 at 3.72 Å)", "Pd": "1 Au at 2.67 Å, 1 Bi at 2.71 Å, 5 Pd (1 at 2.78, 2 at 2.83 and 2 at 2.85 Å) and 3 Ba (1 at 3.19, 1 at 3.42 and 1 at 3.72 Å)", "Au": "6 Pd at 2.67 Å and 2 Ba at 3.18 Å", "Bi": "6 Pd at 2.71 Å"}, "lowest_mixture_of_other_formulas": [{"formula": "BaPd3Bi", "space_group": "I4_1md", "share_of_atoms": 0.438, "formation_energy_eV_per_atom": -0.578, "structure_is_by_analogy": true}, {"formula": "Ba3Pd7Au2", "space_group": "R-3m", "share_of_atoms": 0.375, "formation_energy_eV_per_atom": -0.599, "structure_is_from": "Alexandria"}, {"formula": "BaPd3Au2", "space_group": "P6/mmm", "share_of_atoms": 0.113, "formation_energy_eV_per_atom": -0.525, "structure_is_from": "OQMD"}, {"formula": "Pd5Bi", "space_group": "C2/m", "share_of_atoms": 0.075, "formation_energy_eV_per_atom": -0.195, "structure_is_from": "Alexandria"}], "energy_above_that_mixture_meV_per_atom": 78}, "notes_on_the_results": {"notes": ["No lower state came from starting with parallel spins.", "It has no gap, as the valence and conduction bands overlap, by at least 0.29 eV.", "With spin–orbit coupling it has no gap, as the valence and conduction bands overlap by at least 0.32 eV. Without it there is none, as they overlap by at least 0.29 eV. The two overlaps come from different k-points, so a change in them needn't all be the coupling's."]}, "run_times": {"relaxation_and_ground_state": ["The learned potential PET-MAD, first guess at the structure, which DFT may not use (10 atoms): 13 s on 4 vCPUs (AMD EPYC).", "Our DFT code, r²SCAN single point, 4 runs (10 atoms): from 14 s (162 k-points, light settings) to 33 s (162 k-points, spin-polarised, light settings) on 4 vCPUs (Intel Xeon), summing to 93 s.", "Our DFT code, r²SCAN single point (10 atoms, 432 k-points): 8 s on 16 vCPUs (AMD EPYC).", "Our DFT code, r²SCAN relaxation (10 atoms, 162 k-points, 4 steps): 5 s on 16 vCPUs (AMD EPYC).", "Our DFT code, r²SCAN single point with band energies, 2 runs (10 atoms, 6×6×6 k-mesh): 17 s (bands at 172 k-points) and 24 s (bands at 589 k-points) on 16 vCPUs (Intel Xeon).", "Our DFT code, r²SCAN single point with band energies, 2 runs (10 atoms, 6×6×6 k-mesh): 24 s (bands at 32 k-points) and 24 s (bands at 15 k-points) on 4 vCPUs (Intel Xeon).", "Our DFT code, r²SCAN single point with density of states (10 atoms, 80 k-points, 640-point k-mesh for the density of states): 14 s on 16 vCPUs (Intel Xeon).", "Our DFT code, r²SCAN+SOC single point with density of states (10 atoms, 80 k-points, 640-point k-mesh for the density of states): 37 s on 16 vCPUs (Intel Xeon).", "Our DFT code, r²SCAN+SOC single point with band energies (10 atoms, 80 k-points, bands at 9 k-points): 13 s on 16 vCPUs (Intel Xeon).", "Together these used 42 vCPU-minutes."]}}